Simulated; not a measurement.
{"formula": "Hf5ZrIn6", "space_group": "Immm", "property": "plasma frequency and Fermi velocity", "method": {"name": "r²SCAN", "program": "The DFT code and BoltzTraP2 26.3.1", "known_error": "In our tests on 28 metals, its plasma frequencies missed the measured ones by 13% in the median and were mostly too high, most of all in the magnets Fe and FeSn, at 1.7 and 2.6 times the measured."}, "notes": ["BoltzTraP2 interpolated the bands from 2349 irreducible k-points. The sums over the Fermi surface are at 300 K, without spin–orbit coupling. The plasma frequency is Drude's, unscreened. All electrons are taken to have one mean free path λ, which isn't calculated. Correlations that make electrons heavier are left out."], "structure": {"cell": {"a": 4.393, "b": 8.88, "c": 13.189}, "sites": [["Hf", "2a", 0, 0, 0], ["Hf", "4i", 0, 0, 0.332], ["Hf", "4j", 0.5, 0, 0.1666], ["Zr", "2d", 0.5, 0, 0.5], ["In", "4h", 0, 0.2504, 0.5], ["In", "8l", 0, 0.2498, 0.1669]], "relaxed_in": "r²SCAN", "starting_structure": "a calculated one from the Alexandria database"}, "values": {"plasma_frequency_eV": 4.9, "rms_fermi_velocity_1e5_m_per_s": 6.1, "resistivity_times_mean_free_path_1e-16_ohm_m2": 13.0, "lowest_plasma_frequency_eV": 4.16, "highest_plasma_frequency_eV": 5.34, "resistivity_times_mean_free_path_along_best_axis_1e-16_ohm_m2": 11.2, "resistivity_times_mean_free_path_along_worst_axis_1e-16_ohm_m2": 16.8}, "ground_state": {"method": "r²SCAN", "program": "dft", "energy_above_hull_meV_per_atom": 0, "magnetic_order": "none"}, "notes_on_the_results": {"notes": ["The plasma frequency is 5.34 eV along a, 5.13 along c and 4.16 along b, with a root mean square of 4.90. On their own k-mesh, these sums have 0.53 states per eV and atom at the Fermi level.", "The resistivity times λ is 11.2 × 10⁻¹⁶ Ω m² along a, 12.3 along c and 16.8 along b, with a harmonic mean of 13.0."]}, "run_times": {"this_property": ["r²SCAN single point with band energies, 10 runs (12 atoms, 189 k-points): from 12 s (bands at 144 k-points) to 2.9 min (bands at 1,174 k-points) on 16 vCPUs, summing to 9.3 min.", "BoltzTraP2, band interpolation and Boltzmann transport, 5 runs (12 atoms, 8 bands): from 6 s (60 irreducible k-points) to 34 s (2,349 irreducible k-points) on 4 vCPUs (AMD EPYC), summing to 62 s.", "Together these used 2.6 vCPU-hours."]}}